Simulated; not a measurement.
{"formula": "CuAlBr4", "space_group": "P-42c", "property": "dielectric response", "method": {"name": "r²SCAN perturbation theory for the field, and r²SCAN+rVV10 finite displacements for the vibrations, at 0 K", "program": "dft", "known_error": "In our tests against measurements, in r²SCAN, electronic permittivities under 5, in transition metals' compounds, were typically 10% off (4 crystals), and static ones under 20 were 4% off (85, mostly measured at room temperature)."}, "notes": ["Our six compounds of Cu had electronic permittivities 15 to 38% too high.", "The indices and the reflectance, at normal incidence, hold well below the gap and above the vibrations, and the polarisability is by Clausius and Mossotti's relation. A single permittivity is a mean over directions, and the single index and the reflectance follow from the mean electronic permittivity. The principal indices are listed lowest first, and the birefringence is their spread.", "Tensors have x along a and y in the plane of a and b, and a Born tensor is that of the atom at its site's listed position, with a row for each direction of the field.", "The listed frequencies are harmonic, at Γ and transverse, with each degenerate set given once. Stability away from Γ wasn't calculated.", "The static permittivity is for a cell that keeps its shape, so it leaves out any part from a piezoelectric strain.", "The remaining notes are on the crystal's structure and ground state.", "r²SCAN+rVV10 puts Cu's and Ag's filled d levels too high, so such a compound's gap is typically 1 to 2 eV too narrow, and can close."], "values": {"static_permittivity": 4.93, "electronic_permittivity": 3.51, "ionic_permittivity": 1.42, "refractive_index": 1.87, "principal_refractive_indices": [1.857, 1.857, 1.903], "birefringence": 0.045, "reflectance_below_the_gap": 0.092, "electronic_polarisability_Å3_per_formula_unit": 18.1, "static_permittivity_tensor": [[4.56, 0, 0], [0, 4.56, 0], [0, 0, 5.65]], "electronic_permittivity_tensor": [[3.45, 0, 0], [0, 3.45, 0], [0, 0, 3.62]], "born_charges_e": [{"site": "Cu", "mean": 0.96, "tensor": [[0.93, 0.06, 0], [-0.06, 0.93, 0], [0, 0, 1.03]]}, {"site": "Al", "mean": 2.53, "tensor": [[2.8, 0, 0], [0, 2.01, 0], [0, 0, 2.77]]}, {"site": "Br", "mean": -0.87, "tensor": [[-0.69, 0.13, 0.11], [0.24, -0.98, -0.5], [0.23, -0.52, -0.95]]}], "infrared_active_frequencies_cm-1": [45, 50, 51, 52, 75, 107, 113, 148, 154, 169, 375, 378, 400], "permittivity_that_each_adds": [0.0, 0.09, 0.06, 0.29, 0.01, 0.06, 0.04, 0.13, 0.12, 0.07, 0.23, 0.27, 0.06], "other_optical_frequencies_cm-1": [64, 69, 84, 88, 104, 138, 150, 164, 205, 209, 408], "highest_polar_longitudinal_frequency_cm-1": 414}, "structure": {"cell": {"a": 5.617, "c": 10.573}, "sites": [["Cu", "2e", 0, 0, 0], ["Al", "2b", 0.5, 0, 0.25], ["Br", "8n", 0.2479, 0.265, 0.6267]], "relaxed_in": "r²SCAN+rVV10", "starting_structure": "a measured one from the Crystallography Open Database"}, "ground_state": {"method": "r²SCAN+rVV10", "program": "dft", "energy_above_hull_meV_per_atom": 0, "magnetic_order": "none"}, "notes_on_the_results": {"notes": ["Of the 1.42 that the ions add to the mean permittivity, 0.29 comes from the vibration at 52 cm⁻¹ (kinetic energy 60% Br and 40% Cu), 0.27 from that at 378 cm⁻¹ (81% Al and 19% Br) and 0.23 from that at 375 cm⁻¹ (82% Al and 18% Br). The polar vibrations' mean frequency, weighted by what each adds and taken over inverse squares, is 85 cm⁻¹.", "The lowest optical vibration's kinetic energy is 67% Br and 29% Cu, and the highest one's 83% Al and 17% Br."]}, "run_times": {"this_property": ["r²SCAN+rVV10 finite-difference Γ-point phonons with their ground state (12 atoms, 75 k-points): 59 s on 16 vCPUs (AMD EPYC).", "r²SCAN DFPT permittivity and Born charges with their ground state (12 atoms, 75 k-points, further k-points of its own for the field's response): 14 s on 16 vCPUs (AMD EPYC).", "Together these used 19 vCPU-minutes."]}}